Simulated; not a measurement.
{"formula": "LaO", "space_group": "I-43m", "property": "plasma frequency and Fermi velocity", "method": {"name": "r²SCAN+rVV10", "program": "The DFT code and BoltzTraP2 26.3.1", "known_error": "In our tests on 28 metals, its plasma frequencies missed the measured ones by 13% in the median and were mostly too high, most of all in the magnets Fe and FeSn, at 1.7 and 2.6 times the measured."}, "notes": ["BoltzTraP2 interpolated the bands from 146 irreducible k-points. The sums over the Fermi surface are at 300 K, without spin–orbit coupling. The plasma frequency is Drude's, unscreened. All electrons are taken to have one mean free path λ, which isn't calculated. Correlations that make electrons heavier are left out.", "These are the figures of the magnetic order that is given, and can change much with that order.", "The remaining notes are on the crystal's structure and ground state.", "Without a U, r²SCAN+rVV10 can turn an insulating oxide or halide with moments into a metal.", "r²SCAN+rVV10 can give a metal moments that are too large, or that the real one lacks, and can choose the wrong order."], "values": {"plasma_frequency_eV": 1.41, "rms_fermi_velocity_1e5_m_per_s": 2.33, "resistivity_times_mean_free_path_1e-16_ohm_m2": 59.0}, "structure": {"cell": {"a": 7.449}, "sites": [["La", "8c", 0.1767, 0.1767, 0.1767], ["O", "8c", 0.3578, 0.3578, 0.3578]], "relaxed_in": "r²SCAN+rVV10", "starting_structure": "a calculated one from the Alexandria database"}, "ground_state": {"method": "r²SCAN+rVV10", "program": "dft", "energy_above_hull_meV_per_atom": 111, "magnetic_order": "antiferromagnetic", "kind_of_order_is_decided_in_this_method": false}, "notes_on_the_results": {"notes": ["On their own k-mesh, these sums have 0.36 states per eV and atom at the Fermi level.", "The remaining notes are on the crystal's structure and ground state.", "The crystal lies 111 meV per atom above another structure of this formula, one from the Materials Project in space group Fm-3m.", "The magnetic order is undecided, since the lowest states are too close to rank with confidence. Each spin is spread over several atoms or lies between them. The spin density's absolute value adds up to 0.33 μB per formula unit, and the moments within atomic spheres, without their signs, to 0.04. The state that counts as parallel spins has a net moment of 0.51 μB per formula unit."]}, "run_times": {"this_property": ["r²SCAN+rVV10 single point with band energies, 3 runs (16 atoms, 256 k-points, spin-polarised): from 3.4 min (bands at 19 k-points) to 5.8 min (bands at 60 k-points) on 4 vCPUs (Intel Xeon), summing to 13 min.", "r²SCAN+rVV10 single point with band energies, 4 runs (16 atoms, 256 k-points, spin-polarised): from 4.0 min to 6.1 min (both of those: bands at 320 k-points) on 16 vCPUs, summing to 19 min.", "BoltzTraP2, band interpolation and Boltzmann transport, 4 runs (16 atoms): from 3 s (16 bands, 60 irreducible k-points) to 6 s (16 bands, 146 irreducible k-points) on 4 vCPUs, summing to 18 s.", "Together these used 5.9 vCPU-hours."]}}